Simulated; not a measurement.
{"formula": "Ca3CoNb2O9", "space_group": "P2_1/c", "property": "dielectric response", "method": {"name": "r²SCAN+U (U = 2.3 eV on Co) finite displacements for the vibrations and the Born charges, by forces and Berry phases, and HSE06 perturbation theory for the electronic permittivity, at 0 K, in its magnetic order", "program": "dft", "known_error": "In our tests of this method on magnetic insulators in which HSE06 gave a value, most of them with a U, the electronic permittivity was typically 5% from the measured one (12 crystals, whose mean errors reached 10%), and the static one typically 7% (15, many measured at room temperature, whose mean errors reached 21%)."}, "notes": ["Perturbation theory here doesn't take r²SCAN with spin, so the electronic permittivity is HSE06's, on the same structure.", "The indices and the reflectance, at normal incidence, hold well below the gap and above the vibrations, and the polarisability is by Clausius and Mossotti's relation. A single permittivity is a mean over directions, and the single index and the reflectance follow from the mean electronic permittivity. The principal indices are listed lowest first, and the birefringence is their spread.", "Tensors have x along a and y in the plane of a and b, and a Born tensor is that of the atom at its site's listed position, with a row for each direction of the field. An element's sites are numbered in the structure's order.", "The listed frequencies are harmonic, at Γ and transverse, with each degenerate set given once. Stability away from Γ wasn't calculated.", "The remaining notes are on the crystal's structure and ground state.", "In our tests on oxides, the gap in r²SCAN with a U missed measured ones by 0.5 eV on average, and was about as often too wide as too narrow.", "r²SCAN+U can choose the wrong magnetic order, or give one to a crystal that really has none."], "structure": {"cell": {"a": 9.61, "b": 5.442, "c": 16.605, "beta": 124.26}, "sites": [["Ca", "4e", 0.0484, 0.0154, 0.3998], ["Ca", "4e", 0.2858, 0.5068, 0.772], ["Ca", "4e", 0.3774, 0.0187, 0.0676], ["Co", "2a", 0, 0, 0], ["Co", "2d", 0.5, 0, 0.5], ["Nb", "4e", 0.1754, 0.5039, 0.3393], ["Nb", "4e", 0.3277, 0.5109, 0.1603], ["O", "4e", 0.045, 0.7049, 0.7492], ["O", "4e", 0.1077, 0.5966, 0.4241], ["O", "4e", 0.16, 0.1891, 0.5537], ["O", "4e", 0.188, 0.7019, 0.6196], ["O", "4e", 0.2291, 0.0898, 0.7387], ["O", "4e", 0.2788, 0.2053, 0.4116], ["O", "4e", 0.3782, 0.6922, 0.4093], ["O", "4e", 0.4356, 0.6006, 0.0963], ["O", "4e", 0.4853, 0.2088, 0.2193]], "relaxed_in": "r²SCAN+U (U = 2.3 eV on Co)", "starting_structure": "a calculated one from the Materials Project"}, "values": {"static_permittivity": 29.1, "electronic_permittivity": 4.38, "ionic_permittivity": 24.7, "refractive_index": 2.09, "principal_refractive_indices": [2.08, 2.096, 2.102], "birefringence": 0.022, "reflectance_below_the_gap": 0.125, "electronic_polarisability_Å3_per_formula_unit": 22.7, "static_permittivity_tensor": [[33.2, 0, -1.8], [0, 30.5, 0], [-1.8, 0, 23.5]], "electronic_permittivity_tensor": [[4.41, 0, 0.03], [0, 4.39, 0], [0.03, 0, 4.33]], "born_charges_e": [{"site": "Ca1", "mean": 2.46, "tensor": [[2.43, -0.06, 0.12], [0.19, 2.35, 0.06], [0, 0.2, 2.59]]}, {"site": "Ca2", "mean": 2.41, "tensor": [[2.59, -0.16, -0.03], [-0.02, 2.7, -0.21], [-0.01, -0.09, 1.95]]}, {"site": "Ca3", "mean": 2.49, "tensor": [[2.26, 0.22, -0.03], [-0.02, 2.45, 0.04], [0.07, 0.15, 2.76]]}, {"site": "Co1", "mean": 2.62, "tensor": [[2.62, -0.16, 0.14], [0.07, 2.44, -0.44], [-0.02, 0.3, 2.79]]}, {"site": "Co2", "mean": 2.58, "tensor": [[2.6, 0.36, 0], [-0.41, 2.44, -0.05], [0.12, -0.05, 2.71]]}, {"site": "Nb1", "mean": 6.76, "tensor": [[6.81, -0.51, -0.09], [0.75, 6.89, -0.04], [0, -0.03, 6.58]]}, {"site": "Nb2", "mean": 6.77, "tensor": [[7.05, 0.18, 0.1], [-0.21, 6.87, 0.78], [0.06, -0.36, 6.38]]}, {"site": "O1", "mean": -2.87, "tensor": [[-2.49, -1.01, -0.93], [-0.97, -3.37, -1.34], [-0.82, -1.3, -2.75]]}, {"site": "O2", "mean": -2.49, "tensor": [[-2.99, 0.58, 1.12], [0.34, -1.88, -0.22], [1.05, -0.18, -2.61]]}, {"site": "O3", "mean": -2.53, "tensor": [[-1.92, 0.44, -0.62], [0.41, -2.53, 1.09], [-0.54, 0.99, -3.14]]}, {"site": "O4", "mean": -2.44, "tensor": [[-2.22, -0.85, -0.35], [-0.82, -3.04, -0.54], [-0.43, -0.67, -2.08]]}, {"site": "O5", "mean": -2.88, "tensor": [[-3.93, -0.03, 1.61], [0.06, -1.95, -0.05], [1.53, -0.14, -2.76]]}, {"site": "O6", "mean": -2.49, "tensor": [[-1.9, 0.41, -0.34], [0.3, -3.24, 0.9], [-0.26, 0.97, -2.33]]}, {"site": "O7", "mean": -2.46, "tensor": [[-2.74, -0.82, -0.75], [-0.91, -2.4, -0.67], [-0.83, -0.66, -2.23]]}, {"site": "O8", "mean": -2.47, "tensor": [[-3.36, -0.37, 0.89], [-0.27, -1.87, 0.18], [0.92, 0.4, -2.18]]}, {"site": "O9", "mean": -2.86, "tensor": [[-2.22, 0.99, -0.77], [1.0, -3.41, 1.31], [-0.79, 1.27, -2.93]]}], "infrared_active_frequencies_cm-1": [99, 99, 103, 116, 120, 123, 136, 136, 142, 146, 147, 150, 157, 160, 161, 164, 168, 172, 177, 194, 197, 201, 201, 203, 206, 208, 213, 217, 217, 218, 219, 228, 228, 236, 238, 242, 250, 255, 256, 258, 261, 264, 271, 280, 281, 287, 287, 297, 297, 299, 308, 313, 320, 320, 323, 327, 338, 341, 344, 346, 368, 377, 378, 397, 404, 417, 420, 424, 438, 439, 457, 463, 465, 471, 473, 511, 513, 522, 527, 536, 561, 601, 607, 612, 615, 617, 617, 637, 646, 779, 780, 786, 795], "permittivity_that_each_adds": [0.19, 0.17, 0.0, 0.01, 0.43, 0.83, 0.22, 1.02, 0.43, 0.53, 0.0, 0.58, 0.08, 0.02, 0.01, 0.01, 1.47, 0.02, 0.02, 1.47, 0.19, 0.02, 0.56, 0.82, 0.96, 2.77, 0.98, 0.01, 0.09, 1.03, 0.11, 0.81, 0.23, 0.16, 0.0, 0.28, 0.43, 0.0, 1.82, 0.0, 0.03, 0.08, 0.02, 0.01, 0.23, 0.13, 0.34, 0.04, 0.49, 0.01, 0.02, 0.0, 0.17, 0.21, 0.15, 0.5, 0.23, 0.62, 0.01, 0.67, 0.06, 0.03, 0.0, 0.02, 0.04, 0.02, 0.04, 0.02, 0.01, 0.0, 0.02, 0.0, 0.01, 0.0, 0.01, 0.0, 0.26, 0.06, 0.08, 0.04, 0.57, 0.12, 0.1, 0.01, 0.08, 0.22, 0.12, 0.0, 0.0, 0.0, 0.0, 0.0, 0.0], "other_optical_frequencies_cm-1": [72, 76, 98, 102, 118, 124, 130, 134, 138, 139, 149, 152, 154, 166, 178, 181, 183, 189, 196, 197, 203, 206, 211, 212, 214, 216, 224, 226, 227, 234, 241, 249, 258, 262, 269, 275, 278, 289, 293, 294, 300, 307, 309, 310, 318, 322, 327, 337, 344, 354, 360, 361, 373, 374, 385, 400, 402, 409, 433, 443, 444, 454, 454, 459, 462, 472, 495, 507, 511, 511, 516, 562, 567, 570, 576, 577, 581, 736, 745, 754, 779, 781, 783, 800], "highest_polar_longitudinal_frequency_cm-1": 798}, "measured": ["Measured on Ca3CoNb2O9 (phase not stated): static permittivity 29 (ceramic, microwave frequency).", "Measured on Ca3CoNb2O9 (phase not stated): static permittivity 29 (ceramic, at microwave frequency)."], "ground_state": {"method": "r²SCAN+U", "program": "dft", "energy_above_hull_meV_per_atom": 0, "magnetic_order": "antiferromagnetic"}, "notes_on_the_results": {"notes": ["Of the 24.7 that the ions add to the mean permittivity, 2.77 comes from the vibration at 208 cm⁻¹ (kinetic energy 55% O, 23% Co and 17% Ca). The lowest vibration that adds 0.1 or more is at 99 cm⁻¹ (32% Ca, 26% O, 23% Co and 19% Nb), and adds 0.19. The polar vibrations' mean frequency, weighted by what each adds and taken over inverse squares, is 196 cm⁻¹.", "The lowest optical vibration's kinetic energy is 43% Nb, 30% O and 27% Ca, and the highest one's 99% O.", "The structure's symmetry forbids piezoelectricity.", "A comparison in PBEsol, with a U of 3.32 eV on Co, on the crystal relaxed again, gave no result. One of its runs stopped before its end. That relaxation, and any run in PBEsol with phonons or Berry phases, count in this record's times, but not in its values."]}, "run_times": {"this_property": ["r²SCAN+U finite-difference Γ-point phonons with their ground state (60 atoms, 24 k-points, spin-polarised): 2.5 h on 16 vCPUs (AMD EPYC).", "r²SCAN+U single point with Berry-phase polarisation, 91 runs (60 atoms, 54 k-points, spin-polarised): 78 s to 5.2 min each on 16 vCPUs, summing to 4.6 h.", "HSE06 single point (60 atoms, 8 k-points, spin-polarised): 80 min on 16 vCPUs (AMD EPYC).", "HSE06 DFPT permittivity and Born charges with their ground state (60 atoms, 8 k-points, further k-points of its own for the field's response, spin-polarised): 46 min on 32 vCPUs (Intel Xeon).", "PBEsol+U single point, 3 runs (60 atoms, spin-polarised): from 28 s (16 k-points) to 4.9 min (60 k-points) on 16 vCPUs, summing to 6.0 min.", "PBEsol+U search for the lowest filling of the orbitals (60 atoms, 4 k-points, spin-polarised, light settings): 3.9 min on 16 vCPUs (Intel Xeon).", "PBEsol+U relaxation (60 atoms, 16 k-points, spin-polarised, 6 steps): 52 s on 16 vCPUs (AMD EPYC).", "PBEsol+U single point with band energies, 3 runs (60 atoms, 60 k-points, spin-polarised): from 1.8 min (bands at 63 k-points) to 1.9 min (bands at 38 k-points) on 16 vCPUs (AMD EPYC), summing to 5.6 min.", "PBEsol+U DFPT Γ-point phonons, permittivity and Born charges with their ground state, unfinished (60 atoms, 24 k-points, spin-polarised): 20 h on 16 vCPUs (Intel Xeon).", "Together these used 484 vCPU-hours."]}}